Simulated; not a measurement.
{"formula": "Ag6InBi", "space_group": "P-6m2", "property": "Bader charges", "method": {"name": "r²SCAN, with Bader's analysis of the density", "program": "our DFT code", "known_error": "In our tests on over 100 crystals, our DFT code's and VASP's mean charges of an element differed by 0.01 e in the median, and by about 0.3 e at most, in perchlorates, where our DFT code's match a calculation with all the electrons."}, "notes": ["A Bader charge is not an oxidation state: in a salt it's usually smaller, and in an alloy it also counts how the atoms share the space.", "Our own script averages the atoms' charges, and gives any maximum of the density on a bond between two like atoms of a non-metal or metalloid to those atoms.", "Electrons between the atoms, as in an electride, count as an atom's unless the density has a maximum there.", "The values leave out spin–orbit coupling."], "structure": {"cell": {"a": 6.12, "c": 4.812}, "sites": [["Ag", "3j", 0.5095, 0.4905, 0], ["Ag", "3k", 0.8322, 0.1678, 0.5], ["In", "1a", 0, 0, 0], ["Bi", "1d", "1/3", "2/3", 0.5]], "relaxed_in": "r²SCAN", "starting_structure": "a calculated one from the Alexandria database"}, "values": {"mean_charges_e": {"Ag": -0.08, "In": 0.35, "Bi": 0.14}, "mean_basin_volumes_Å3": {"Ag": 18.7, "In": 20.0, "Bi": 23.9}}, "ground_state": {"method": "r²SCAN", "program": "our DFT code", "energy_above_hull_meV_per_atom": 58, "magnetic_order": "none"}, "run_times": {"this_property": ["Our DFT code, r²SCAN single point with Bader charges (8 atoms, 640 k-points): 17 s on 4 vCPUs (AMD EPYC)."]}}